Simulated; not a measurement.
{"formula": "Zr(IO3)4", "space_group": "P4/n", "property": "spin–orbit splittings at the band edges", "method": {"name": "r²SCAN with spin–orbit coupling", "program": "dft", "known_error": "In our tests on 11 semiconductors with no atom heavier than tellurium, r²SCAN's split-off energies were typically 5% under the measured ones (in Carrier and Wei, arXiv:cond-mat/0403409), while its gaps are usually too narrow, and its spin splittings have had only one test against measurement (Sakano et al., arXiv:1205.3005)."}, "notes": ["The bands, and so the gap, were made self-consistent with spin–orbit coupling, with no atom moved.", "The crystal has an inversion, which with time reversal keeps every level twofold, so no band's spins are split.", "Coordinates of k are in the reciprocal axes of the conventional cell.", "The remaining notes are on the crystal's structure and ground state.", "The gap in r²SCAN+rVV10 is typically 20 to 30% too narrow, by our tests."], "values": {"r²SCAN_gap_without_the_coupling_eV": 3.76, "r²SCAN_gap_with_the_coupling_eV": 3.73, "valence_top_at": "near k = (0.5, 0.5, 0.42)", "conduction_bottom_at": "Z", "valence_spin_splitting_meV": 0, "valence_spin_splitting_coefficient_α_eV_Å": 0, "conduction_spin_splitting_meV": 0, "conduction_spin_splitting_coefficient_α_eV_Å": 0}, "structure": {"origin_choice": 2, "cell": {"a": 8.375, "c": 7.362}, "sites": [["Zr", "2c", 0.25, 0.25, 0.0582], ["I", "8g", 0.0016, 0.0319, 0.7276], ["O", "8g", -0.0006, 0.6506, 0.4481], ["O", "8g", 0.0428, 0.1765, 0.2211], ["O", "8g", 0.045, 0.34, 0.9037]], "relaxed_in": "r²SCAN+rVV10", "starting_structure": "a measured one from the Crystallography Open Database"}, "ground_state": {"method": "r²SCAN+rVV10", "program": "dft", "energy_above_hull_meV_per_atom": 0, "magnetic_order": "none"}, "notes_on_the_results": {"notes": ["Without the coupling, neither edge is a threefold level that lies clear of the other bands, so no split-off energy is given."]}, "run_times": {"this_property": ["r²SCAN single point (34 atoms, 3×3×3 k-mesh): 14 s on 4 vCPUs (AMD EPYC).", "r²SCAN single point (34 atoms, 96 k-points): 11 s on 16 vCPUs (AMD EPYC).", "r²SCAN single point with band energies, 2 runs (34 atoms, 3×3×3 k-mesh): 11 s (bands at 30 k-points) and 12 s (bands at 24 k-points) on 16 vCPUs (AMD EPYC).", "r²SCAN+SOC single point with band energies (34 atoms, 3×3×3 k-mesh, with a search for the band edges over many further k-points): 29 s on 16 vCPUs (AMD EPYC).", "Together these used 18 vCPU-minutes."]}}